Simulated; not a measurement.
{"formula": "Pu3Br7Cl", "space_group": "P3m1", "property": "band gap", "method": {"name": "HSE06, without phonons or spin–orbit coupling", "program": "dft", "known_error": "We have no test on such magnets, and in our tests on four magnetic dioxides of actinides HSE06 missed the measured gap by 0.3 eV on average."}, "notes": ["The least direct gap is taken within one spin.", "HSE06's band edges were sought on its k-mesh, at points where the ground state's bands lie at or near their edges, and where its own levels pointed to a narrower gap. So a place that symmetry doesn't fix is usually taken from those bands, and is only rough.", "HSE06 with spin–orbit coupling isn't set up here for magnets.", "Spin–orbit coupling, which is left out, splits a partly filled f shell, and may change this gap markedly.", "Coordinates of k are in the reciprocal axes of the conventional cell.", "The remaining notes are on the crystal's structure and ground state.", "A partly filled 5f shell has several states in r²SCAN, and a calculation can end in one that is up to 0.1 eV per atom above the lowest, with another gap and another ranking of the magnetic orders. In our tests, r²SCAN's volumes for metals with moments on plutonium ran from 6% too small to 10% too large. In our tests, r²SCAN put plutonium's dihalides, Pu₂Cl₅ and Pu₂Br₅ 50 to 150 meV per atom below mixtures of the metal and the trihalide. That is doubtful, since a study of the phase diagram of Pu and PuCl₃ found no lower chloride (Los Alamos report LADC-5728).", "The ground state's moments on plutonium are the spins alone, without the orbital moments that spin–orbit coupling brings. The real moments on plutonium, and their order, may be quite different, and in many such metals they vanish.", "Without a U, r²SCAN+rVV10 can turn an insulating oxide or halide with moments into a metal.", "r²SCAN+rVV10 can give a metal moments that are too large, or that the real one lacks, and can choose the wrong order."], "caution": "The crystal's structure or ground state is in some doubt; see the notes after the results.", "values": {"band_gap_eV": 0.14, "gap_type": "indirect", "valence_top_at": "L", "conduction_bottom_at": "K", "least_direct_gap_eV": 0.19, "least_direct_gap_at": "near k = (0.29, 0.29, 0.06)", "band_gap_with_spin_orbit_eV": null}, "structure": {"cell": {"a": 8.574, "c": 6.144}, "sites": [["Pu", "3d", 0.1681, 0.8319, 0], ["Br", "1a", 0, 0, 0.2626], ["Br", "3d", 0.4934, 0.5066, 0.2597], ["Br", "3d", 0.8372, 0.1628, 0.7511], ["Cl", "1b", "1/3", "2/3", 0.7692]], "relaxed_in": "r²SCAN+rVV10", "starting_structure": "a calculated one from the Alexandria database"}, "ground_state": {"method": "r²SCAN+rVV10", "program": "dft", "energy_above_hull_meV_per_atom": 67, "band_gap_eV": 0.0, "band_gap_with_spin_orbit_eV": 0.0, "magnetic_order": "ferromagnetic", "kind_of_order_is_decided_in_this_method": false}, "notes_on_the_results": {"notes": ["Both edges belong to the majority spin.", "The remaining notes are on the crystal's structure and ground state.", "The magnetic order is undecided, since an order that lay near or below parallel spins in rougher runs has no final run on this structure.", "A distortion to a lower symmetry strains the crystal by up to 0.5% and shifts atoms by up to 0.03 Å, which is averaged out in the structure that is given.", "The ground state's Fermi level lies about 0.1 eV above a gap of about 0.4 eV, with 1 electron between them for every 11 atoms. DFT can miss strong correlation in the 5f bands of plutonium, so the real states at the Fermi level may be quite different."]}, "run_times": {"this_property": ["HSE06 single point with band energies, 3 runs (11 atoms, 48 k-points, spin-polarised): from 52 min (bands at 5 k-points) to 58 min (bands at 7 k-points) on 32 vCPUs, summing to 2.7 h.", "PBEsol+U single point, 2 runs (11 atoms, 9 k-points, spin-polarised): 20 to 38 s each on 4 vCPUs (Intel Xeon).", "PBEsol+U search for the lowest filling of the orbitals (11 atoms, 9 k-points, spin-polarised, light settings): 93 s on 4 vCPUs (Intel Xeon).", "Together these used 88 vCPU-hours."]}}